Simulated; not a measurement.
{"property": "hyperfine couplings of a paramagnetic defect, as ESR and ENDOR would see them", "host": "orthorhombic Si₂N₂O", "formula": "Si2N2O", "defect": "Sn on a site of Si", "symbol": "Sn_Si", "charge": -1, "spin_S": "1/2", "method": "Every coupling is calculated by DFT, and not measured, in the plane-wave PAW program VASP 6.6.1 (a patched build), with the tensors as in Szász, Hornos, Marsman and Gali (Phys. Rev. B 88, 075202). Each is under its method's name: the screened hybrid HSE06; DD-PBE0, an unscreened hybrid with a share of 1/ε∞ = 0.311 of exact exchange (with ε∞ from r²SCAN in our DFT code); the meta-GGA r²SCAN; or the GGA PBEsol. With less exact exchange a trapped carrier tends to spread further. The cell has 160 sites, on r²SCAN's lattice from our DFT code, with the Γ point alone, a cutoff of 400 eV and the PAW files N, O, Si_GW and Sn_d_GW. The starting structure and the spin came from an earlier search over sites, shapes and spins, in r²SCAN and HSE06 in our DFT code. HSE06 relaxed it at that spin, aiming at forces under 0.05 eV/Å. Each method was then made self-consistent at that one structure and spin, from HSE06's orbitals. The contact term includes VASP's perturbative term for the core's polarisation at N and O, which VASP finds with a GGA's potential in every method. It leaves out the frozen core's polarisation at Si and Sn. The calculation is scalar-relativistic, with no spin–orbit coupling, and so has no g shift and no orbital term. It has no vibrations either. Nuclear spins, moments and abundances are from EasySpin's table, after Stone (IAEA INDC(NDS)-0658 and 0650).", "lab_check": "For nuclei other than transition-metal guests' own, the method passed its check against 73 measured couplings of 45 centres: HSE06's median error in a coupling's size was 7%, with 65 within 30%. DD-PBE0's was 7%, r²SCAN's 10% and PBEsol's 19%. HSE06's median error in 16 measured quadrupole couplings' sizes was 8%, and 58 of 71 centres had the point group of their source's model. Signs weren't checked, and many of the measured values were read from abstracts or from others' tables. Another 8 measured centres have no finished calculation.", "known_error": "In tests in HSE06 on a few centres, the largest coupling of the atom with the most spin changed by up to 7% in a cell twice as large (5 centres, in SiC, AlN, Si₃N₄ and HfO₂), by up to 3% with a higher cutoff and finer grids (9 centres), and by under 1% when relaxed further (10). In the first two of those tests, weaker couplings changed by up to 11% and 6%. All of those were at the Γ point. For five more centres in smaller cells of InGaZnO₄, In₂O₃ and ZnO, three of them at a mean-value point, the higher cutoff and finer grids changed none by over 4%. In narrower gaps the spin reaches further, and the errors are larger: for Se⁺ in Si, in PBEsol, 512 sites on a mesh changed the nearest Si's coupling by about 20%, and a weaker one by over a factor of two. Each PAW file was tested on a few small radicals or free ions, against all-electron X2C in PySCF in the same functional, with the coupling's operator by our own code. Each isotope below has VASP's error in a for the worst test with s-like spin, and for the worst with pure p or d spin, whose a comes from polarisation alone, where there was such a test. Those errors are percentages of the all-electron HSE06 value, and a positive one lies on the side away from zero. With p or d spin, much of r²SCAN's and PBEsol's difference from HSE06 in a is this error in the core's treatment, so b and the atoms' spins compare the functionals more fairly. The field gradients weren't tested in that way. Quadrupole couplings of B, Zn, Ga, Ge and In may be somewhat off. Searching 47 defects again, with three times the random moves, found a state that was over 0.1 eV lower at 5 of their 154 stable charges (3%), all in oxides.", "definitions": "Couplings are for H = S·A·I, with the state's whole spin S, and include the sign of the isotope's magnetic moment. The isotropic part a is the contact term. The axial part b is half of the dipolar principal value of largest size, so an axial tensor has a + 2b along its axis and a − b across it. At g = 2, 28.0 MHz splits a line by 1 mT. Vzz is the electric field gradient's principal value of largest size, and η is |Vxx − Vyy|/|Vzz|. In the methods other than HSE06, b and Vzz are from the principal values whose axes lie nearest to HSE06's. An atom's spin is the net spin, in electrons, of all the space that is nearer to it than to any other atom, so a vacancy's is shared among its neighbours. The parts by angular momentum are those within its PAW sphere, which misses much of a diffuse orbital and can take in some of a neighbour's. Places are in Å from the defect's middle. They and the axes are in the Cartesian frame of the primitive cell below. A small v is a vacancy.", "notes": ["In the search this charge was never the lowest, at any Fermi level in the gap, so it would be seen only out of equilibrium, as after light or irradiation."], "structure_in_HSE06": {"in_words": "One Sn lies 0.42 Å from a 4-fold site of Si, with 1 O at 2.02 Å and 3 N at 2.05 to 2.11 Å.", "atoms_as_element_x_y_z_spin": ["Sn 0.00 0.00 0.00 0.44", "O 1.68 0.25 1.09 0.19", "N -1.46 1.11 0.93 0.05", "N -0.91 -0.46 -1.80 0.16", "N -0.63 -1.81 0.88 0.01"]}, "spin_on_all_atoms_by_element": {"HSE06": {"N": 0.29, "O": 0.23, "Si": 0.03, "Sn": 0.44}, "DD-PBE0": {"N": 0.29, "O": 0.23, "Si": 0.03, "Sn": 0.45}, "r²SCAN": {"N": 0.3, "O": 0.23, "Si": 0.03, "Sn": 0.43}, "PBEsol": {"N": 0.31, "O": 0.23, "Si": 0.05, "Sn": 0.4}}, "isotopes": {"¹¹⁹Sn": {"I": "1/2", "γ/2π_MHz/T": -15.966, "natural_abundance_percent": 8.59, "tests_on_radicals": {"with s-like spin": {"all_electron_a_in_HSE06_MHz": -4108, "VASP's_error_percent": {"HSE06": -2, "r²SCAN": -3, "PBEsol": 4}}, "with pure p spin": {"all_electron_a_in_HSE06_MHz": -1134, "VASP's_error_percent": {"HSE06": -9, "r²SCAN": -22, "PBEsol": 8}}, "VASP's_error_in_b_in_HSE06_percent": 0}}, "¹⁷O": {"I": "5/2", "γ/2π_MHz/T": -5.774, "Q_barn": -0.0256, "natural_abundance_percent": 0.038, "tests_on_radicals": {"with s-like spin": {"all_electron_a_in_HSE06_MHz": -275, "VASP's_error_percent": {"HSE06": 3, "r²SCAN": 15, "PBEsol": 6}}, "with pure p spin": {"all_electron_a_in_HSE06_MHz": -58.8, "VASP's_error_percent": {"HSE06": 5, "r²SCAN": 69, "PBEsol": 19}}, "VASP's_error_in_b_in_HSE06_percent": 2}}, "¹⁴N": {"I": "1", "γ/2π_MHz/T": 3.078, "Q_barn": 0.02044, "natural_abundance_percent": 99.632, "tests_on_radicals": {"with s-like spin": {"all_electron_a_in_HSE06_MHz": 127, "VASP's_error_percent": {"HSE06": 2, "r²SCAN": 13, "PBEsol": 5}}, "with pure p spin": {"all_electron_a_in_HSE06_MHz": 26.2, "VASP's_error_percent": {"HSE06": 6, "r²SCAN": 67, "PBEsol": 22}}, "VASP's_error_in_b_in_HSE06_percent": 3}}, "²⁹Si": {"I": "1/2", "γ/2π_MHz/T": -8.465, "natural_abundance_percent": 4.6832, "tests_on_radicals": {"with s-like spin": {"all_electron_a_in_HSE06_MHz": -416, "VASP's_error_percent": {"HSE06": 1, "r²SCAN": -5, "PBEsol": 2}}, "with pure p spin": {"all_electron_a_in_HSE06_MHz": -145, "VASP's_error_percent": {"HSE06": 3, "r²SCAN": -15, "PBEsol": 8}}, "VASP's_error_in_b_in_HSE06_percent": -1}}}, "about_the_shells": "No symmetry was imposed on the runs. The approximate point group has those of the crystal's operations that keep the nearby atoms within 0.07 Å (0.2 Å in a flexible network, if its bonds match), and the main spins and their couplings within 15%, in HSE06 or on a mesh if one was run. Spins and tensors are averaged over it, since the supercell and its k-point often have less symmetry than the defect. Where they split like nuclei by more than that, the group found is too low. A shell is the nuclei of one element that lie about as far from the defect's middle and whose principal values match within about 5% of the largest, by symmetry or by chance. Its values are their mean, and its place, neighbours and axis are those of one of them. Only the defect's own atoms, those with the most spin and the most strongly coupled are given, and none that lies nearly as close to the defect's image in the next cell. The values are for one frozen structure, whose spin can be gathered on fewer atoms than ESR finds. A real centre that hops or tunnels between like distortions shows their average, and one on another of the host's sites may differ.", "approximate_point_group": "C1", "shells": [{"nucleus": "¹¹⁹Sn", "count": 1, "role": "the defect's own and the one with the most spin in HSE06", "place_Å": "0.00 0.00 0.00", "neighbours": "1 O at 2.02 Å and 3 N at 2.05 to 2.11 Å", "spin_on_each_atom": {"HSE06": 0.441, "DD-PBE0": 0.445, "r²SCAN": 0.434, "PBEsol": 0.404}, "spin_in_its_sphere_in_HSE06": {"s": 0.267, "p": 0.086, "d": 0.027, "f": 0.013}, "isotropic_a_MHz": {"HSE06": -13049, "DD-PBE0": -13057, "r²SCAN": -13761, "PBEsol": -12707}, "axial_b_MHz": {"HSE06": -186, "DD-PBE0": -194, "r²SCAN": -180, "PBEsol": -149}, "principal_values_in_HSE06_MHz": [-13422, -12894, -12831], "axis_of_b_in_HSE06": "0.68 0.44 -0.58"}, {"nucleus": "¹⁷O", "count": 1, "place_Å": "1.68 0.25 1.09", "from_the_nearest_atom_with_the_most_spin_Å": 2.02, "neighbours": "1 Si at 1.62 Å and 1 Sn at 2.02 Å", "spin_on_each_atom": {"HSE06": 0.192, "DD-PBE0": 0.193, "r²SCAN": 0.192, "PBEsol": 0.191}, "spin_in_its_sphere_in_HSE06": {"s": 0.016, "p": 0.145}, "isotropic_a_MHz": {"HSE06": -137, "DD-PBE0": -141, "r²SCAN": -141, "PBEsol": -126}, "core's_part_of_a_in_HSE06_MHz": 23.5, "axial_b_MHz": {"HSE06": -30.2, "DD-PBE0": -30.5, "r²SCAN": -30.1, "PBEsol": -28.7}, "principal_values_in_HSE06_MHz": [-198, -108, -106], "axis_of_b_in_HSE06": "0.62 0.04 0.78", "quadrupole_coupling_eQVzz/h_MHz": {"HSE06": 3.73, "DD-PBE0": 3.74, "r²SCAN": 3.58, "PBEsol": 3.57}, "η_in_HSE06": 0.37}, {"nucleus": "¹⁴N", "count": 1, "place_Å": "-0.91 -0.46 -1.80", "from_the_nearest_atom_with_the_most_spin_Å": 2.07, "neighbours": "2 Si at 1.66 Å and 1 Sn at 2.07 Å", "spin_on_each_atom": {"HSE06": 0.157, "DD-PBE0": 0.157, "r²SCAN": 0.159, "PBEsol": 0.156}, "spin_in_its_sphere_in_HSE06": {"s": 0.019, "p": 0.098}, "isotropic_a_MHz": {"HSE06": 54.1, "DD-PBE0": 55.0, "r²SCAN": 57.0, "PBEsol": 50.2}, "core's_part_of_a_in_HSE06_MHz": -6.79, "axial_b_MHz": {"HSE06": 7.56, "DD-PBE0": 7.61, "r²SCAN": 7.73, "PBEsol": 7.3}, "principal_values_in_HSE06_MHz": [69.2, 46.6, 46.4], "axis_of_b_in_HSE06": "0.66 0.33 0.67", "quadrupole_coupling_eQVzz/h_MHz": {"HSE06": -1.8, "DD-PBE0": -1.81, "r²SCAN": -1.7, "PBEsol": -1.71}, "η_in_HSE06": 0.08}, {"nucleus": "¹⁴N", "count": 1, "place_Å": "-1.46 1.11 0.93", "from_the_nearest_atom_with_the_most_spin_Å": 2.05, "neighbours": "2 Si at 1.68 to 1.69 Å and 1 Sn at 2.05 Å", "spin_on_each_atom": {"HSE06": 0.049, "DD-PBE0": 0.048, "r²SCAN": 0.049, "PBEsol": 0.053}, "spin_in_its_sphere_in_HSE06": {"s": 0.007, "p": 0.03}, "isotropic_a_MHz": {"HSE06": 20.5, "DD-PBE0": 20.3, "r²SCAN": 21.3, "PBEsol": 21.6}, "core's_part_of_a_in_HSE06_MHz": -1.94, "axial_b_MHz": {"HSE06": 2.43, "DD-PBE0": 2.42, "r²SCAN": 2.45, "PBEsol": 2.47}, "principal_values_in_HSE06_MHz": [25.4, 18.2, 18.1], "axis_of_b_in_HSE06": "0.90 -0.22 -0.39", "quadrupole_coupling_eQVzz/h_MHz": {"HSE06": -2.04, "DD-PBE0": -2.05, "r²SCAN": -1.94, "PBEsol": -1.93}, "η_in_HSE06": 0.14}, {"nucleus": "²⁹Si", "count": 1, "place_Å": "3.00 -0.19 0.26", "from_the_nearest_atom_with_the_most_spin_Å": 3.02, "neighbours": "1 O at 1.62 Å and 3 N at 1.72 to 1.75 Å", "spin_on_each_atom": {"HSE06": 0.004, "DD-PBE0": 0.004, "r²SCAN": 0.003, "PBEsol": 0.008}, "spin_in_its_sphere_in_HSE06": {"s": -0.001, "p": -0.002, "d": -0.001}, "isotropic_a_MHz": {"HSE06": 12.0, "DD-PBE0": 12.5, "r²SCAN": 11.0, "PBEsol": 10.1}, "axial_b_MHz": {"HSE06": -0.81, "DD-PBE0": -0.8, "r²SCAN": -0.81, "PBEsol": -0.84}, "principal_values_in_HSE06_MHz": [12.9, 12.7, 10.3], "axis_of_b_in_HSE06": "-0.53 0.08 0.84"}, {"nucleus": "¹⁴N", "count": 1, "place_Å": "-0.63 -1.81 0.88", "from_the_nearest_atom_with_the_most_spin_Å": 2.11, "neighbours": "2 Si at 1.68 to 1.69 Å and 1 Sn at 2.11 Å", "spin_on_each_atom": {"HSE06": 0.013, "DD-PBE0": 0.012, "r²SCAN": 0.012, "PBEsol": 0.017}, "spin_in_its_sphere_in_HSE06": {"s": 0.002, "p": 0.006}, "isotropic_a_MHz": {"HSE06": 7.03, "DD-PBE0": 6.68, "r²SCAN": 6.82, "PBEsol": 8.98}, "core's_part_of_a_in_HSE06_MHz": -0.34, "axial_b_MHz": {"HSE06": 0.67, "DD-PBE0": 0.65, "r²SCAN": 0.66, "PBEsol": 0.78}, "principal_values_in_HSE06_MHz": [8.37, 6.41, 6.31], "axis_of_b_in_HSE06": "0.64 0.61 -0.48", "quadrupole_coupling_eQVzz/h_MHz": {"HSE06": -2.2, "DD-PBE0": -2.22, "r²SCAN": -2.09, "PBEsol": -2.07}, "η_in_HSE06": 0.14}, {"nucleus": "²⁹Si", "count": 1, "place_Å": "-0.39 -1.92 -2.39", "from_the_nearest_atom_with_the_most_spin_Å": 3.09, "neighbours": "1 O at 1.64 Å and 3 N at 1.66 to 1.72 Å", "spin_on_each_atom": {"HSE06": 0.006, "DD-PBE0": 0.005, "r²SCAN": 0.005, "PBEsol": 0.007}, "spin_in_its_sphere_in_HSE06": {"s": -0.001, "p": 0.001, "d": 0.003}, "isotropic_a_MHz": {"HSE06": 6.2, "DD-PBE0": 6.59, "r²SCAN": 6.29, "PBEsol": 4.79}, "axial_b_MHz": {"HSE06": -0.87, "DD-PBE0": -0.86, "r²SCAN": -0.9, "PBEsol": -0.94}, "principal_values_in_HSE06_MHz": [7.51, 6.63, 4.45], "axis_of_b_in_HSE06": "0.92 -0.18 0.34"}, {"nucleus": "²⁹Si", "count": 1, "place_Å": "-1.71 0.87 -2.39", "from_the_nearest_atom_with_the_most_spin_Å": 3.07, "neighbours": "1 O at 1.61 Å and 3 N at 1.66 to 1.75 Å", "spin_on_each_atom": {"HSE06": 0.009, "DD-PBE0": 0.009, "r²SCAN": 0.009, "PBEsol": 0.011}, "spin_in_its_sphere_in_HSE06": {"s": -0.001, "p": 0.002, "d": 0.003}, "isotropic_a_MHz": {"HSE06": 5.59, "DD-PBE0": 6.01, "r²SCAN": 5.26, "PBEsol": 4.07}, "axial_b_MHz": {"HSE06": -1.41, "DD-PBE0": -1.38, "r²SCAN": -1.44, "PBEsol": -1.56}, "principal_values_in_HSE06_MHz": [7.48, 6.52, 2.76], "axis_of_b_in_HSE06": "0.45 0.74 0.50"}], "agreement_between_methods": {"about": "Each is against HSE06. The overlap is 1 − Σ|s − s′|/Σ(|s| + |s′|) over all atoms, and is 1 where their spins are the same. The counts and the mean are over the shells above that have a principal value of 5 MHz or more in HSE06, and the mean is of the changes' sizes, in the principal value whose axis lies nearest to that of HSE06's largest.", "DD-PBE0": {"overlap_of_the_atoms'_spins": 0.99, "shells_with_the_same_sign_of_a": "8 of 8", "same_strongest_shell": true, "mean_change_in_the_largest_principal_value_percent": 3}, "r²SCAN": {"overlap_of_the_atoms'_spins": 0.99, "shells_with_the_same_sign_of_a": "8 of 8", "same_strongest_shell": true, "mean_change_in_the_largest_principal_value_percent": 4}, "PBEsol": {"overlap_of_the_atoms'_spins": 0.96, "shells_with_the_same_sign_of_a": "8 of 8", "same_strongest_shell": true, "mean_change_in_the_largest_principal_value_percent": 12}}, "host_crystal": {"space_group": "Cmc2_1", "primitive_cell_Å": ["0.0000 0.0000 4.8559", "4.4423 2.7505 0.0000", "-4.4423 2.7505 0.0000"], "supercell_matrix": [[-2, 2, 1], [-2, -2, -1], [0, -2, 1]], "nearest_image_Å": 13.5}, "run_times": ["a rough start in PBEsol or PBEsol+U, an HSE06 relaxation, and the couplings in HSE06 and then in the three other methods, in VASP (160 atoms): 7,258 s on 16 vCPUs (AMD EPYC)."]}